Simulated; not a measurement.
{"formula": "Mg6IrZn", "space_group": "I4/mmm", "property": "optical response and colour of a metal", "method": {"name": "r²SCAN", "program": "dft", "known_error": "In our tests on 21 metals, its reflectance near 633 nm missed the measured one by 4 percentage points in the median, but by 19 to 28 in copper, TiN and AuAl₂, and in an earlier test by 38 in VN."}, "notes": ["The spectrum is that of independent particles, without local fields or spin–orbit coupling. The free electrons' damping isn't calculated, but taken as 0.1 eV. The transitions between bands are smeared by 0.1 eV, and their lifetimes, which would smooth peaks and dips, are left out.", "A reflectance is a flat surface's at normal incidence, and the colour is that of its mirror reflection in daylight. They and ε are means over polarisations. The film is free-standing and has that mean ε, and the sunlight is AM1.5G. The sphere is far smaller than the wavelength, and a value for a range is a mean over photon energy.", "The lowest plasmon is taken as the first energy at which ε₁ rises through zero with an ε₂ under 2, or under 5 if that zero is sharp. The strongest peak of energy loss can lie far higher. Over 8 eV ε₁ often grazes zero, so the plasmon can be many eV wide, and another zero could have counted. Its energy hasn't been tested against measurement."], "structure": {"cell": {"a": 4.526, "c": 14.634}, "sites": [["Mg", "4e", 0, 0, 0.2438], ["Mg", "8g", 0, 0.5, 0.1039], ["Ir", "2a", 0, 0, 0], ["Zn", "2b", 0, 0, 0.5]], "relaxed_in": "r²SCAN", "starting_structure": "a calculated one from the Alexandria database"}, "values": {"unscreened_plasma_energy_of_free_electrons_eV": 5.96, "least_unscreened_plasma_energy_over_polarisations_eV": 4.33, "polarisation_of_plasmon_and_onset": "across c", "lowest_plasmon_eV": 12.72, "interband_onset_eV": null, "reflectance_percent": {"450 nm": 70, "550 nm": 70, "633 nm": 72, "650 nm": 71}, "permittivity_at_633_nm": {"ε1": -17, "ε2": 23}, "interband_ε2": {"0.5 eV": 51, "0.75 eV": 56, "1 eV": 45, "1.25 eV": 40, "1.5 eV": 27, "2 eV": 22, "3 eV": 10, "5 eV": 2.8}, "plasmonic_quality_−ε1/ε2_at_633_nm": 0.72, "colour_CIELAB": {"L*": 87, "a*": 1, "b*": 1, "C*": 1}, "sunlight_absorbed_by_an_opaque_piece_percent": 27, "daylight_through_a_10_nm_film_percent": 20, "width_of_hyperbolic_range_eV": 0.0, "absorption_of_a_small_sphere_in_water_um2_per_um3": {"400 to 700 nm": 13, "700 to 1350 nm": 3.5}, "mean_interband_ε2_from_800_to_2500_nm": 44}, "ground_state": {"method": "r²SCAN", "program": "dft", "energy_above_hull_meV_per_atom": 78, "magnetic_order": "none"}, "notes_on_the_results": {"notes": ["The free electrons' plasma energy is 5.96 eV (6.6 across c and 4.3 along c). The plasmon is given for light polarised across c, where the crystal conducts best. With the transitions between bands, the lowest plasmon lies at 12.72 eV, where that polarisation's ε₁ rises through zero and ε₂, with the free electrons' part, is 0.47.", "For light polarised across c, the ε₂ of the transitions between bands is already over 1 at 0.3 eV, the lowest energy that is looked at, so no onset is given. A clear window, in which it stays under 1 just above the plasmon, is looked for only where the plasmon lies under 5 eV.", "At 633 nm, depending on the polarisation, it reflects 70% across c and 75% along c, a contrast of 5 points.", "The absorption of a small sphere of it in water has no strong, clear peak between 0.5 and 5 eV, but rises to 175 μm² per μm³ by 5 eV. The sphere's plasmon needs ε₁ near −3.5 and a small ε₂.", "From 0.52 eV to 0.83 eV, ε₁ is negative for one polarisation and positive for another. But to count as hyperbolic it has to be larger in size than ε₂ in both, and no such range is 0.05 eV wide. Within that stretch it comes nearest at 0.66 eV, where ε is −77 + 53i across c and 17 + 86i along c."]}, "run_times": {"this_property": ["r²SCAN single point with independent-particle optics (8 atoms, 400 k-points, 200-point k-mesh for the optics, 95 bands, k·p interpolation between the k-points): 90 s on 4 vCPUs (Intel Xeon)."]}}